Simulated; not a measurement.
{"formula": "Sr4Mn3Ge3O15", "space_group": "P6_3/m", "property": "magnetocrystalline anisotropy and orbital moments", "method": {"name": "r²SCAN with spin–orbit coupling, by second variation with a local stand-in for r²SCAN's exchange–correlation kernel in the spins' response", "program": "dft", "known_error": "On 20 ferromagnetic metals in our tests, given their measured structures and orders, it had the measured easy direction for 15 and the anisotropy constant within a factor of two for 10, but another order can reverse its sign."}, "notes": ["The finest k-mesh has 768 points, with 351 empty bands and a smearing of 0.1 eV.", "The remaining notes are on the crystal's structure and ground state.", "r²SCAN+U can choose the wrong magnetic order, or give one to a crystal that really has none."], "caution": "The crystal's structure or ground state is in some doubt; see the notes after the results.", "values": {"anisotropy_constant_MJ_per_m3": null}, "structure": {"cell": {"a": 11.278, "c": 6.086}, "sites": [["Sr", "2c", "1/3", "2/3", 0.25], ["Sr", "6h", 0.115, 0.2782, 0.25], ["Mn", "6g", 0.5, 0, 0], ["Ge", "6h", 0.4076, 0.2225, 0.25], ["O", "6h", 0.0727, 0.6175, 0.25], ["O", "6h", 0.2271, 0.1373, 0.25], ["O", "6h", 0.4335, 0.0798, 0.25], ["O", "12i", 0.162, 0.4757, 0.506]], "relaxed_in": "r²SCAN+U (U = 1.7 eV on Mn)", "starting_structure": "a measured one from the Crystallography Open Database"}, "ground_state": {"method": "r²SCAN+U", "program": "dft", "energy_above_hull_meV_per_atom": 0, "magnetic_order": "ferromagnetic"}, "notes_on_the_results": {"notes": ["None of the figures below is given as a value, since it is an oxide or a halide that comes out as a metal, which is often false and then spoils the anisotropy.", "Spin–orbit coupling is added to the collinear state by second variation. In r²SCAN the spin moments within atomic spheres are Mn 3.10 μB. This calculation leaves out the U, so its moments and gap differ from the ground state's. The net spin moment gives μ₀M = 0.38 T.", "The spins come out lying in the plane at right angles to c. Along c they cost 0.0183 meV per magnetic atom more, so K = −0.0262 MJ/m³, to within about 0.0020 from the k-points and their smearing.", "Orbital moments within atomic spheres, in second variation, with the spins along c and then along a, and positive where parallel to the atom's spin: Mn −0.013 and −0.015 μB.", "The remaining notes are on the crystal's structure and ground state.", "The ground state's Fermi level lies about 0.5 eV above a gap of about 0.6 eV, with 4 electrons between them for every 50 atoms, and about 0.3 eV below a gap of about 0.9 eV, with 2 holes between them for every 50 atoms.", "The crystal comes out as a metal with its U, which suits insulators: a U favours moments, and an order of charges or orbitals that would open a gap can be missed."]}, "run_times": {"this_property": ["r²SCAN single point with force-theorem magnetic anisotropy, 2 runs (50 atoms, 96 k-points, spin-polarised): 5.4 min and 20 min (768-point k-mesh for the non-self-consistent bands) on 16 vCPUs (AMD EPYC).", "pymatgen, Ewald sums of magnetic dipoles: 1 s on 4 vCPUs (AMD EPYC).", "Together these used 6.8 vCPU-hours."]}}